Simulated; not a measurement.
{"formula": "AuSb2As", "space_group": "R-3m", "property": "Mössbauer parameters", "of": {"nucleus": "121Sb"}, "method": {"name": "r²SCAN", "program": "dft", "known_error": "In our tests its isomer shifts missed 16 measured ones by 0.5 mm/s on average, and its quadrupole couplings missed 83 measured ones of various elements, three of them Sb's, by 10% in the median."}, "notes": ["The parameters are for atoms at rest. Velocities are for the γ ray of 37.13 keV. The coupling is eQVzz, for the ground level's tabulated quadrupole moment Q of −543 mb (Stone, IAEA, INDC(NDS)-0833, 2021).", "The isomer shift is against InSb, from the density at the nucleus by a straight line that is fitted to the measured shifts of 16 sites. In our tests that line put InSb itself at +0.47 mm/s, and not at zero. How well it ranks similar crystals hasn't been tested.", "Spin–orbit coupling is left out, which can move the gradients at and beside Au and Sb. In our tests it moved some heavy elements' by next to nothing, and Bi's in Bi₂Se₃ by over half."], "values": {"sites": {"Sb": {"isomer_shift_mm_per_s": -2.52, "quadrupole_coupling_mm_per_s": 0.55, "Vzz_1e21_V_per_m2": -1.25, "asymmetry": 0, "Vzz_axis": "along c"}}}, "structure": {"cell": {"a": 4.019, "c": 20.242}, "sites": [["Au", "3a", 0, 0, 0], ["Sb", "6c", 0, 0, 0.2523], ["As", "3b", 0, 0, 0.5]], "relaxed_in": "r²SCAN", "starting_structure": "a calculated one from the Alexandria database"}, "ground_state": {"method": "r²SCAN", "program": "dft", "energy_above_hull_meV_per_atom": 60, "magnetic_order": "none"}, "notes_on_the_results": {"notes": ["By Löwdin's projections, Sb's valence shell holds 1.81 s and 3.18 p electrons, of which the p orbital along the axis of Vzz holds 1.07 electrons, and the two across it 1.06 each on average. These counts move charge from anions to cations, so they compare only between sites with like neighbours, and to about 0.03 electron. In our tests an imbalance of under 0.2 electron followed the gradient poorly. In a few test crystals an s electron was worth about −19 mm/s of shift, and a p electron +1.", "The remaining notes are on the crystal's structure and ground state.", "Another structure of this formula, one from Alexandria in space group Pmm2, lies 19 meV per atom below the crystal."]}, "run_times": {"this_property": ["r²SCAN single point with electric field gradients (4 atoms, 10,976 k-points): 17 s on 16 vCPUs (Intel Xeon).", "r²SCAN single point with electric field gradients (4 atoms, 4,000 k-points): 29 s on 4 vCPUs (Intel Xeon).", "r²SCAN single point (4 atoms, 2,704 k-points): 28 s on 4 vCPUs (Intel Xeon).", "Together these used 8.3 vCPU-minutes."]}}